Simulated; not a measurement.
{"series": "the step Si–Si + NH₃ → Si–NH₂ + H–Si, at the O vacancy of amorphous SiO₂ in a stack of SiO₂ on strained Si₀.₇₅Ge₀.₂₅(001), by its depth at interface 1, strained Si₀.₇₅Ge₀.₂₅(001) under SiO₂", "what_changes": "its depth, and with it the local bonds and strain, which differ from site to site", "about": "These values are gathered from the members' own records, and the series may have further members that aren't given here. A pair of members is compared in the methods that have both. The methods disagree on it if two put it in opposite orders, each by more than any stated margin, and it's otherwise too close to tell if one is within that margin. Signs are counted likewise. A percentage is null where the mean size is within the margin. Agreement between methods doesn't show that they're right.", "quantities": [{"quantity": "the barrier from the start, in eV", "methods_and_checks": ["Plane-wave PAW DFT, with waves that fade out about a cutoff of 510 eV and end at 561, the one k-point (¼, ¼, ¼) and 0.01 eV of Gaussian smearing. A learned potential proposed each route, and r²SCAN and HSE06 each relaxed its ends and its elastic band, unless a member's note says otherwise. The other hybrids are single points on HSE06's path, and the other functionals on r²SCAN's. Each member has its own lowest route, so the partner atoms can differ, as well as what the series changes. A route has a start and an end. Each is this route's own local minimum, with the reactants or the products side by side, and their lowest form can lie well under it. A site alone was relaxed once from the clean stack's structure, with no search for lower forms. Against 10 measured activation energies of H₂'s reaction with dangling bonds and of the H's loss, with zero-point terms, HSE06 was 0.35 eV off on average (16% of their size). That missed our marks, but beat predicting no change between like cases. The others' mean misses were: HISS 0.36 eV (17%), r²SCAN 0.39 eV (18%). At the Si and Ge of a channel, its barriers counted from H₂ in the gas were on average 0.33 eV too low (21%), and its energies to free an H atom 0.48 eV too high (18%). Some of the measured barriers count from H₂ dissolved in the oxide, which could move that first error by 0.1 eV (6%) either way. Those are all in Si, SiGe, SiC or SiO₂, and no other material's, passivant's or step's energy was checked. On SiO₂ on strained Si₀.₇₅Ge₀.₂₅(001): The disorder of so small a cell leaves a built-in field of about 0.5 V/nm in the film, in HSE06, which shifts its levels with depth. The alloy's order has two planes of pure Si and two of half Ge in turn, which a trend with depth will follow. The three planes beside interface 2 have no Ge."], "members": [{"member": "at a depth of 0.1 Å (O203, which was bonded to four O)", "note": "In HSE06 and r²SCAN the step between the relaxed ends differs from its name, as Si123–N209 also forms and Si98–N209 is bonded at both ends.", "HSE06": 1.13, "HISS": 1.15, "r²SCAN": 1.2, "r²SCAN+rVV10": 1.22, "RPBE": 1.3}, {"member": "at a depth of 2.0 Å (O200, which was bonded to four O)", "note": "In HSE06 and r²SCAN the program warned that an end may lie above its minimum, which would make the barrier from it too low. In HSE06 the path passes a well of at least 0.38 eV, so it is more than one step, and only one of its tops was climbed. In HSE06 the path dips at least 0.38 eV under its end on that side of the top, so the barrier from that dip is higher. In r²SCAN an atom over 5 Å away moves by over 0.4 Å between the ends, so the energies may include a change in the stack itself. In r²SCAN the path passes a well of at least 0.35 eV, so it is more than one step, and only one of its tops was climbed. In r²SCAN the path dips at least 0.35 eV under its end on that side of the top, so the barrier from that dip is higher.", "HSE06": 0.88, "HISS": 0.86, "r²SCAN": 0.9, "r²SCAN+rVV10": 0.91, "RPBE": 0.96}, {"member": "at a depth of 5.7 Å (O153, which was bonded to four O)", "note": "In HSE06 and r²SCAN the program warned that an end may lie above its minimum, which would make the barrier from it too low. In HSE06 and r²SCAN an atom over 5 Å away moves by over 0.4 Å between the ends, so the energies may include a change in the stack itself. In HSE06 the path dips at least 0.09 eV under its start on that side of the top, so the barrier from that dip is higher.", "HSE06": 1.08, "HISS": 0.87, "r²SCAN": 1.19, "r²SCAN+rVV10": 1.2, "RPBE": 1.84}], "agreement": {"margin": 0.05, "all methods": {"on_each_member's_sign": {"agree": 3, "disagree": 0}, "on_each_pair's_order": {"agree": 1, "disagree": 1, "too_close_to_tell": 1}}, "HISS against HSE06": {"on_each_member's_sign": {"agree": 3, "disagree": 0}, "on_each_pair's_order": {"agree": 1, "disagree": 0, "too_close_to_tell": 2}, "mean_difference": -0.07, "mean_absolute_difference_as_percent_of_the_mean_size": 8.1, "mean_absolute_difference_in_changes_between_members_as_percent_of_their_mean_size": 92.0}, "r²SCAN against HSE06": {"on_each_member's_sign": {"agree": 3, "disagree": 0}, "on_each_pair's_order": {"agree": 2, "disagree": 0, "too_close_to_tell": 1}, "mean_difference": 0.0667, "mean_absolute_difference_as_percent_of_the_mean_size": 6.5, "mean_absolute_difference_in_changes_between_members_as_percent_of_their_mean_size": 36.0}, "r²SCAN+rVV10 against HSE06": {"on_each_member's_sign": {"agree": 3, "disagree": 0}, "on_each_pair's_order": {"agree": 2, "disagree": 0, "too_close_to_tell": 1}, "mean_difference": 0.08, "mean_absolute_difference_as_percent_of_the_mean_size": 7.8, "mean_absolute_difference_in_changes_between_members_as_percent_of_their_mean_size": 36.0}, "RPBE against HSE06": {"on_each_member's_sign": {"agree": 3, "disagree": 0}, "on_each_pair's_order": {"agree": 2, "disagree": 0, "too_close_to_tell": 1}, "mean_difference": 0.337, "mean_absolute_difference_as_percent_of_the_mean_size": 32.7, "mean_absolute_difference_in_changes_between_members_as_percent_of_their_mean_size": 272.0}}}, {"quantity": "the reverse barrier, in eV", "methods_and_checks": ["Plane-wave PAW DFT, with waves that fade out about a cutoff of 510 eV and end at 561, the one k-point (¼, ¼, ¼) and 0.01 eV of Gaussian smearing. A learned potential proposed each route, and r²SCAN and HSE06 each relaxed its ends and its elastic band, unless a member's note says otherwise. The other hybrids are single points on HSE06's path, and the other functionals on r²SCAN's. Each member has its own lowest route, so the partner atoms can differ, as well as what the series changes. A route has a start and an end. Each is this route's own local minimum, with the reactants or the products side by side, and their lowest form can lie well under it. A site alone was relaxed once from the clean stack's structure, with no search for lower forms. Against 10 measured activation energies of H₂'s reaction with dangling bonds and of the H's loss, with zero-point terms, HSE06 was 0.35 eV off on average (16% of their size). That missed our marks, but beat predicting no change between like cases. The others' mean misses were: HISS 0.36 eV (17%), r²SCAN 0.39 eV (18%). At the Si and Ge of a channel, its barriers counted from H₂ in the gas were on average 0.33 eV too low (21%), and its energies to free an H atom 0.48 eV too high (18%). Some of the measured barriers count from H₂ dissolved in the oxide, which could move that first error by 0.1 eV (6%) either way. Those are all in Si, SiGe, SiC or SiO₂, and no other material's, passivant's or step's energy was checked. On SiO₂ on strained Si₀.₇₅Ge₀.₂₅(001): The disorder of so small a cell leaves a built-in field of about 0.5 V/nm in the film, in HSE06, which shifts its levels with depth. The alloy's order has two planes of pure Si and two of half Ge in turn, which a trend with depth will follow. The three planes beside interface 2 have no Ge."], "members": [{"member": "at a depth of 0.1 Å (O203, which was bonded to four O)", "note": "In HSE06 and r²SCAN the step between the relaxed ends differs from its name, as Si123–N209 also forms and Si98–N209 is bonded at both ends.", "HSE06": 1.98, "HISS": 2.13, "r²SCAN": 2.04, "r²SCAN+rVV10": 2.04, "RPBE": 1.92}, {"member": "at a depth of 2.0 Å (O200, which was bonded to four O)", "note": "In HSE06 and r²SCAN the program warned that an end may lie above its minimum, which would make the barrier from it too low. In HSE06 the path passes a well of at least 0.38 eV, so it is more than one step, and only one of its tops was climbed. In HSE06 the path dips at least 0.38 eV under its end on that side of the top, so the barrier from that dip is higher. In r²SCAN an atom over 5 Å away moves by over 0.4 Å between the ends, so the energies may include a change in the stack itself. In r²SCAN the path passes a well of at least 0.35 eV, so it is more than one step, and only one of its tops was climbed. In r²SCAN the path dips at least 0.35 eV under its end on that side of the top, so the barrier from that dip is higher.", "HSE06": 1.0, "HISS": 1.08, "r²SCAN": 1.05, "r²SCAN+rVV10": 1.03, "RPBE": 0.99}, {"member": "at a depth of 5.7 Å (O153, which was bonded to four O)", "note": "In HSE06 and r²SCAN the program warned that an end may lie above its minimum, which would make the barrier from it too low. In HSE06 and r²SCAN an atom over 5 Å away moves by over 0.4 Å between the ends, so the energies may include a change in the stack itself. In HSE06 the path dips at least 0.09 eV under its start on that side of the top, so the barrier from that dip is higher.", "HSE06": 2.21, "HISS": 2.44, "r²SCAN": 2.26, "r²SCAN+rVV10": 2.21, "RPBE": 2.06}], "agreement": {"margin": 0.05, "all methods": {"on_each_member's_sign": {"agree": 3, "disagree": 0}, "on_each_pair's_order": {"agree": 3, "disagree": 0}}, "HISS against HSE06": {"on_each_member's_sign": {"agree": 3, "disagree": 0}, "on_each_pair's_order": {"agree": 3, "disagree": 0}, "mean_difference": 0.153, "mean_absolute_difference_as_percent_of_the_mean_size": 8.9, "mean_absolute_difference_in_changes_between_members_as_percent_of_their_mean_size": 12.4}, "r²SCAN against HSE06": {"on_each_member's_sign": {"agree": 3, "disagree": 0}, "on_each_pair's_order": {"agree": 3, "disagree": 0}, "mean_difference": 0.0533, "mean_absolute_difference_as_percent_of_the_mean_size": 3.1, "mean_absolute_difference_in_changes_between_members_as_percent_of_their_mean_size": 0.8}, "r²SCAN+rVV10 against HSE06": {"on_each_member's_sign": {"agree": 3, "disagree": 0}, "on_each_pair's_order": {"agree": 3, "disagree": 0}, "mean_difference": 0.03, "mean_absolute_difference_as_percent_of_the_mean_size": 1.7, "mean_absolute_difference_in_changes_between_members_as_percent_of_their_mean_size": 5.0}, "RPBE against HSE06": {"on_each_member's_sign": {"agree": 3, "disagree": 0}, "on_each_pair's_order": {"agree": 3, "disagree": 0}, "mean_difference": -0.0733, "mean_absolute_difference_as_percent_of_the_mean_size": 4.2, "mean_absolute_difference_in_changes_between_members_as_percent_of_their_mean_size": 11.6}}}, {"quantity": "the reaction energy, in eV", "methods_and_checks": ["Plane-wave PAW DFT, with waves that fade out about a cutoff of 510 eV and end at 561, the one k-point (¼, ¼, ¼) and 0.01 eV of Gaussian smearing. A learned potential proposed each route, and r²SCAN and HSE06 each relaxed its ends and its elastic band, unless a member's note says otherwise. The other hybrids are single points on HSE06's path, and the other functionals on r²SCAN's. Each member has its own lowest route, so the partner atoms can differ, as well as what the series changes. A route has a start and an end. Each is this route's own local minimum, with the reactants or the products side by side, and their lowest form can lie well under it. A site alone was relaxed once from the clean stack's structure, with no search for lower forms. Against 10 measured activation energies of H₂'s reaction with dangling bonds and of the H's loss, with zero-point terms, HSE06 was 0.35 eV off on average (16% of their size). That missed our marks, but beat predicting no change between like cases. The others' mean misses were: HISS 0.36 eV (17%), r²SCAN 0.39 eV (18%). At the Si and Ge of a channel, its barriers counted from H₂ in the gas were on average 0.33 eV too low (21%), and its energies to free an H atom 0.48 eV too high (18%). Some of the measured barriers count from H₂ dissolved in the oxide, which could move that first error by 0.1 eV (6%) either way. Those are all in Si, SiGe, SiC or SiO₂, and no other material's, passivant's or step's energy was checked. On SiO₂ on strained Si₀.₇₅Ge₀.₂₅(001): The disorder of so small a cell leaves a built-in field of about 0.5 V/nm in the film, in HSE06, which shifts its levels with depth. The alloy's order has two planes of pure Si and two of half Ge in turn, which a trend with depth will follow. The three planes beside interface 2 have no Ge."], "members": [{"member": "at a depth of 0.1 Å (O203, which was bonded to four O)", "note": "In HSE06 and r²SCAN the step between the relaxed ends differs from its name, as Si123–N209 also forms and Si98–N209 is bonded at both ends.", "HSE06": -0.86, "HISS": -0.98, "r²SCAN": -0.84, "r²SCAN+rVV10": -0.81, "RPBE": -0.62}, {"member": "at a depth of 2.0 Å (O200, which was bonded to four O)", "note": "In HSE06 and r²SCAN the program warned that an end may lie above its minimum, which would make the barrier from it too low. In HSE06 the path passes a well of at least 0.38 eV, so it is more than one step, and only one of its tops was climbed. In HSE06 the path dips at least 0.38 eV under its end on that side of the top, so the barrier from that dip is higher. In r²SCAN an atom over 5 Å away moves by over 0.4 Å between the ends, so the energies may include a change in the stack itself. In r²SCAN the path passes a well of at least 0.35 eV, so it is more than one step, and only one of its tops was climbed. In r²SCAN the path dips at least 0.35 eV under its end on that side of the top, so the barrier from that dip is higher.", "HSE06": -0.12, "HISS": -0.23, "r²SCAN": -0.15, "r²SCAN+rVV10": -0.12, "RPBE": -0.03}, {"member": "at a depth of 5.7 Å (O153, which was bonded to four O)", "note": "In HSE06 and r²SCAN the program warned that an end may lie above its minimum, which would make the barrier from it too low. In HSE06 and r²SCAN an atom over 5 Å away moves by over 0.4 Å between the ends, so the energies may include a change in the stack itself. In HSE06 the path dips at least 0.09 eV under its start on that side of the top, so the barrier from that dip is higher.", "HSE06": -1.13, "HISS": -1.57, "r²SCAN": -1.06, "r²SCAN+rVV10": -1.01, "RPBE": -0.22}], "agreement": {"margin": 0.05, "all methods": {"on_each_member's_sign": {"agree": 2, "disagree": 0, "too_close_to_tell": 1}, "on_each_pair's_order": {"agree": 2, "disagree": 1}}, "HISS against HSE06": {"on_each_member's_sign": {"agree": 3, "disagree": 0}, "on_each_pair's_order": {"agree": 3, "disagree": 0}, "mean_difference": -0.223, "mean_absolute_difference_as_percent_of_the_mean_size": 31.8, "mean_absolute_difference_in_changes_between_members_as_percent_of_their_mean_size": 32.7}, "r²SCAN against HSE06": {"on_each_member's_sign": {"agree": 3, "disagree": 0}, "on_each_pair's_order": {"agree": 3, "disagree": 0}, "mean_difference": 0.02, "mean_absolute_difference_as_percent_of_the_mean_size": 5.7, "mean_absolute_difference_in_changes_between_members_as_percent_of_their_mean_size": 9.9}, "r²SCAN+rVV10 against HSE06": {"on_each_member's_sign": {"agree": 3, "disagree": 0}, "on_each_pair's_order": {"agree": 3, "disagree": 0}, "mean_difference": 0.0567, "mean_absolute_difference_as_percent_of_the_mean_size": 8.1, "mean_absolute_difference_in_changes_between_members_as_percent_of_their_mean_size": 11.9}, "RPBE against HSE06": {"on_each_member's_sign": {"agree": 2, "disagree": 0, "too_close_to_tell": 1}, "on_each_pair's_order": {"agree": 2, "disagree": 1}, "mean_difference": 0.413, "mean_absolute_difference_as_percent_of_the_mean_size": 58.8, "mean_absolute_difference_in_changes_between_members_as_percent_of_their_mean_size": 81.2}}}, {"quantity": "the top's height over the separated reactants, with the site neutral, any molecule in the gas and any carrier at the band edge of Si₀.₇₅Ge₀.₂₅, in eV", "methods_and_checks": ["Plane-wave PAW DFT, with waves that fade out about a cutoff of 510 eV and end at 561, the one k-point (¼, ¼, ¼) and 0.01 eV of Gaussian smearing. A learned potential proposed each route, and r²SCAN and HSE06 each relaxed its ends and its elastic band, unless a member's note says otherwise. The other hybrids are single points on HSE06's path, and the other functionals on r²SCAN's. Each member has its own lowest route, so the partner atoms can differ, as well as what the series changes. A route has a start and an end. Each is this route's own local minimum, with the reactants or the products side by side, and their lowest form can lie well under it. A site alone was relaxed once from the clean stack's structure, with no search for lower forms. Against 10 measured activation energies of H₂'s reaction with dangling bonds and of the H's loss, with zero-point terms, HSE06 was 0.35 eV off on average (16% of their size). That missed our marks, but beat predicting no change between like cases. The others' mean misses were: HISS 0.36 eV (17%), r²SCAN 0.39 eV (18%). At the Si and Ge of a channel, its barriers counted from H₂ in the gas were on average 0.33 eV too low (21%), and its energies to free an H atom 0.48 eV too high (18%). Some of the measured barriers count from H₂ dissolved in the oxide, which could move that first error by 0.1 eV (6%) either way. Those are all in Si, SiGe, SiC or SiO₂, and no other material's, passivant's or step's energy was checked. On SiO₂ on strained Si₀.₇₅Ge₀.₂₅(001): The disorder of so small a cell leaves a built-in field of about 0.5 V/nm in the film, in HSE06, which shifts its levels with depth. The alloy's order has two planes of pure Si and two of half Ge in turn, which a trend with depth will follow. The three planes beside interface 2 have no Ge."], "members": [{"member": "at a depth of 2.0 Å (O200, which was bonded to four O)", "note": "In HSE06 and r²SCAN the program warned that an end may lie above its minimum, which would make the barrier from it too low. In HSE06 the path passes a well of at least 0.38 eV, so it is more than one step, and only one of its tops was climbed. In HSE06 the path dips at least 0.38 eV under its end on that side of the top, so the barrier from that dip is higher. In r²SCAN an atom over 5 Å away moves by over 0.4 Å between the ends, so the energies may include a change in the stack itself. In r²SCAN the path passes a well of at least 0.35 eV, so it is more than one step, and only one of its tops was climbed. In r²SCAN the path dips at least 0.35 eV under its end on that side of the top, so the barrier from that dip is higher.", "HSE06": 1.07, "HISS": 0.96, "r²SCAN": 0.86, "r²SCAN+rVV10": 0.61, "RPBE": 1.81}, {"member": "at a depth of 5.7 Å (O153, which was bonded to four O)", "note": "In HSE06 and r²SCAN the program warned that an end may lie above its minimum, which would make the barrier from it too low. In HSE06 and r²SCAN an atom over 5 Å away moves by over 0.4 Å between the ends, so the energies may include a change in the stack itself. In HSE06 the path dips at least 0.09 eV under its start on that side of the top, so the barrier from that dip is higher.", "HSE06": 0.92, "HISS": 0.68, "r²SCAN": 0.81, "r²SCAN+rVV10": 0.58, "RPBE": 2.04}], "agreement": {"margin": 0.05, "all methods": {"on_each_member's_sign": {"agree": 2, "disagree": 0}, "on_each_pair's_order": {"agree": 0, "disagree": 1}}, "HISS against HSE06": {"on_each_member's_sign": {"agree": 2, "disagree": 0}, "on_each_pair's_order": {"agree": 1, "disagree": 0}, "mean_difference": -0.175, "mean_absolute_difference_as_percent_of_the_mean_size": 17.6, "mean_absolute_difference_in_changes_between_members_as_percent_of_their_mean_size": 86.7}, "r²SCAN against HSE06": {"on_each_member's_sign": {"agree": 2, "disagree": 0}, "on_each_pair's_order": {"agree": 0, "disagree": 0, "too_close_to_tell": 1}, "mean_difference": -0.16, "mean_absolute_difference_as_percent_of_the_mean_size": 16.1, "mean_absolute_difference_in_changes_between_members_as_percent_of_their_mean_size": 66.7}, "r²SCAN+rVV10 against HSE06": {"on_each_member's_sign": {"agree": 2, "disagree": 0}, "on_each_pair's_order": {"agree": 0, "disagree": 0, "too_close_to_tell": 1}, "mean_difference": -0.4, "mean_absolute_difference_as_percent_of_the_mean_size": 40.2, "mean_absolute_difference_in_changes_between_members_as_percent_of_their_mean_size": 80.0}, "RPBE against HSE06": {"on_each_member's_sign": {"agree": 2, "disagree": 0}, "on_each_pair's_order": {"agree": 0, "disagree": 1}, "mean_difference": 0.93, "mean_absolute_difference_as_percent_of_the_mean_size": 93.5, "mean_absolute_difference_in_changes_between_members_as_percent_of_their_mean_size": 253.3}}}]}